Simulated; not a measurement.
{"formula": "CaSc3Pt4", "space_group": "P4/mmm", "property": "electric field gradients and quadrupole couplings", "method": {"name": "r²SCAN", "program": "dft", "known_error": "These runs use's own PAW data, which differ from the ground state's."}, "notes": ["The gradients are for atoms at rest. Vzz is the tensor's principal value of largest size. A coupling is the size of eQVzz/h, for the isotope's tabulated quadrupole moment Q (Stone, IAEA, INDC(NDS)-0833, 2021). A site's number counts its element's sites in the structure's order.", "Spin–orbit coupling is left out, which can move the gradients at and beside Pt. In our tests it moved some heavy elements' by next to nothing, and Bi's in Bi₂Se₃ by over half.", "We haven't compared a gradient at Pt with measurement, so the known error doesn't cover it."], "caution": "Some of these results are doubtful; see the notes after them.", "structure": {"cell": {"a": 4.687, "c": 6.686}, "sites": [["Ca", "1a", 0, 0, 0], ["Sc", "1b", 0, 0, 0.5], ["Sc", "1c", 0.5, 0.5, 0], ["Sc", "1d", 0.5, 0.5, 0.5], ["Pt", "4i", 0, 0.5, 0.2671]], "relaxed_in": "r²SCAN", "starting_structure": "a calculated one from the Alexandria database"}, "values": {"sites": {"Ca": {"Vzz_1e21_V_per_m2": -0.14, "asymmetry": 0.0, "isotope": "43Ca", "quadrupole_coupling_size_MHz": 0.135, "highest_NQR_line_MHz": 0.029}, "Sc1": {"Vzz_1e21_V_per_m2": 1.13, "asymmetry": 0.0, "isotope": "45Sc", "quadrupole_coupling_size_MHz": 6.03, "highest_NQR_line_MHz": 1.29}, "Sc2": {"Vzz_1e21_V_per_m2": -1.15, "asymmetry": 0.0, "isotope": "45Sc", "quadrupole_coupling_size_MHz": 6.13, "highest_NQR_line_MHz": 1.31}, "Sc3": {"Vzz_1e21_V_per_m2": -0.03}, "Pt": {"Vzz_1e21_V_per_m2": 4.22, "asymmetry": 0.58, "Vzz_axis": "at right angles to c"}}}, "ground_state": {"method": "r²SCAN", "program": "dft", "energy_above_hull_meV_per_atom": 47, "magnetic_order": "none"}, "notes_on_the_results": {"notes": ["By Löwdin's projections in the DFT code, Pt's d orbitals hold 9.08 electrons, and dxy + dx²−y² − (dxz + dyz)/2 − dz² is −0.02, with z along the axis of Vzz. These counts move charge from anions to cations, so they compare only between sites with like neighbours, and to about 0.03 electron. A positive imbalance makes Vzz more positive, but uneven p orbitals, which aren't counted, often outweigh it.", "The gradient at Pt is what is left of large parts that cancel.", "At Ca, Sc1, Sc2 and Sc3, a coarser mesh of k-points may change the gradient by up to a quarter, or by 0.04 × 10²¹ V/m² where it is small.", "At Sc3 the asymmetry comes out as 0.00, and 45Sc's coupling and highest NQR line as 0.175 and 0.037 MHz. Only Vzz is given as a value, and it shows only that the gradient is near zero, since in a metal so small a one may be mostly the k-mesh's noise.", "The remaining notes are on the crystal's structure and ground state.", "Another structure of this formula, one built by analogy with a form of LiSc₃Pt₄, in space group P4/mmm too but with its atoms arranged differently, lies 47 meV per atom below the crystal."]}, "run_times": {"this_property": ["r²SCAN single point with electric field gradients (8 atoms, 2,592 k-points): 81 s on 4 vCPUs (Intel Xeon).", "r²SCAN single point with electric field gradients on a coarser k-mesh as a check (8 atoms, 1,280 k-points): 63 s on 4 vCPUs (Intel Xeon).", "r²SCAN single point (8 atoms, 640 k-points): 13 s on 4 vCPUs (AMD EPYC).", "Together these used 10 vCPU-minutes."]}}